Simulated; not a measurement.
{"formula": "Sr2AgIn8", "space_group": "P4/mmm", "property": "relaxed structure and formation energy", "method": {"name": "r²SCAN", "program": "dft", "known_error": "On alloys and other crystals with few anions or none in our tests, it missed measured formation enthalpies by 0.05 eV per atom and volumes by 1.5% on average. Its competing phases and elements may have used any of our builds. Put on one zero, their energies agreed within 0.13 meV per atom in nine of ten, but about one magnetic run in fifty ended in another state."}, "notes": ["A learned potential took the relaxation's first steps, and DFT finished it. No distortion of lower symmetry was looked for, except any that an order of spins or orbitals brings, so the crystal may be unstable against one.", "The hull is built from a list of measured and predicted phases of these elements, in the same method. Most of those were relaxed by a learned potential and then loosely by DFT, which in a few left the potential's cell as it was.", "In our tests the cohesive energies of 22 transition metals missed by 0.4 eV per atom on average, and a compound carries its elements' errors in proportion.", "The states at the Fermi level are averaged over about 0.1 eV.", "A label such as In1 counts that element's sites, in the structure's order.", "The formation energy is relative to fcc Sr (ferromagnetic in r²SCAN, unlike the real metal; the moments lower that metal by about 8 meV per Sr atom), fcc Ag and tetragonal In.", "Our list of phases has no other structure of this formula, so none was compared."], "values": {"formation_energy_eV_per_atom": -0.308, "energy_above_hull_meV_per_atom": 72, "cohesive_energy_eV_per_atom": 2.64, "band_gap_eV": 0.0, "states_at_fermi_level_per_eV_per_atom": 0.5, "unenhanced_sommerfeld_coefficient_mJ_per_K2_per_mol_of_atoms": 1.17, "density_g_per_cm3": 6.73, "volume_Å3_per_atom": 26.97, "magnetic_order": "none", "dimensions_of_bonding": 3, "is_polar": false, "nearest_neighbours_Å": {"Ag–In": 2.89, "In–In": 3.11, "Sr–In": 3.36}, "neighbours": {"Sr": "12 In (4 at 3.36, 4 at 3.40 and 4 at 3.45 Å)", "Ag": "8 In at 2.89 Å [cube]", "In1": "4 Sr at 3.40 Å and 8 In (4 at 3.45 and 4 at 3.49 Å) [cuboctahedron]", "In2": "8 In (4 at 3.27 and 4 at 3.49 Å) and 4 Sr at 3.45 Å [cuboctahedron]", "In3": "2 Ag at 2.89 Å, 7 In (1 at 3.11, 2 at 3.27 and 4 at 3.45 Å) and 2 Sr at 3.36 Å"}, "shortest_distances_of_other_pairs_Å": {"Sr–Ag": 3.86}, "lowest_mixture_of_other_formulas": [{"formula": "SrIn4", "space_group": "I4/mmm", "share_of_atoms": 0.364, "formation_energy_eV_per_atom": -0.407, "structure_is_from": "the Materials Project"}, {"formula": "SrAgIn3", "space_group": "I4mm", "share_of_atoms": 0.364, "formation_energy_eV_per_atom": -0.415, "structure_is_by_analogy": true}, {"formula": "Sr2AgIn12", "space_group": "P4/nbm", "share_of_atoms": 0.273, "formation_energy_eV_per_atom": -0.295, "structure_is_from": "Alexandria"}], "energy_above_that_mixture_meV_per_atom": 72}, "structure": {"cell": {"a": 4.88, "c": 12.456}, "sites": [["Sr", "2g", 0, 0, 0.3102], ["Ag", "1a", 0, 0, 0], ["In", "2e", 0, 0.5, 0.5], ["In", "2h", 0.5, 0.5, 0.2993], ["In", "4i", 0, 0.5, 0.1248]], "relaxed_in": "r²SCAN", "before_relaxation": {"source": "a calculated one from the Alexandria database", "space_group": "P4/mmm", "cell": {"a": 4.954, "c": 12.394}, "sites": [["Sr", "2g", 0, 0, 0.3108], ["Ag", "1a", 0, 0, 0], ["In", "2e", 0, 0.5, 0.5], ["In", "2h", 0.5, 0.5, 0.2993], ["In", "4i", 0, 0.5, 0.1265]]}}, "notes_on_the_results": {"notes": ["No lower state came from starting with parallel or opposed spins."]}, "run_times": {"relaxation_and_ground_state": ["The learned potential PET-MAD, first guess at the structure, which DFT may not use (11 atoms): 10 s on 4 vCPUs (Intel Xeon).", "r²SCAN single point, 7 runs (11 atoms): from 9 s (100 k-points, light settings) to 20 s (100 k-points, spin-polarised, light settings) on 4 vCPUs (AMD EPYC), summing to 1.9 min.", "r²SCAN single point, 2 runs (22 atoms, spin-polarised, light settings): 16 s (50 k-points) and 18 s (75 k-points) on 16 vCPUs (AMD EPYC).", "r²SCAN relaxation (11 atoms, 128 k-points, 4 steps): 8 s on 16 vCPUs (AMD EPYC).", "r²SCAN single point with band energies (11 atoms, 144 k-points, bands at 102 k-points): 11 s on 16 vCPUs (AMD EPYC).", "Together these used 22 vCPU-minutes."]}}